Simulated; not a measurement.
{"formula": "Nb4Mo3Mn", "space_group": "P4/mmm", "property": "altermagnetism and spin splitting", "method": {"name": "r²SCAN", "program": "dft", "known_error": "Its classing of a given order agreed with a second analysis for all 137 antiferromagnets in our tests, so it is as sure as the calculated order and structure."}, "notes": ["The remaining notes are on the crystal's structure and ground state.", "r²SCAN can give a metal moments that are too large, or that the real one lacks, and can choose the wrong order."], "structure": {"cell": {"a": 3.21, "c": 12.733}, "sites": [["Nb", "2g", 0, 0, 0.1265], ["Nb", "2g", 0, 0, 0.3767], ["Mo", "1c", 0.5, 0.5, 0], ["Mo", "2h", 0.5, 0.5, 0.254], ["Mn", "1d", 0.5, 0.5, 0.5]], "relaxed_in": "r²SCAN", "starting_structure": "a calculated one from the Alexandria database"}, "values": {"is_altermagnet": false, "largest_spin_moment_within_a_sphere_μB": 2.75}, "ground_state": {"method": "r²SCAN", "program": "dft", "energy_above_hull_meV_per_atom": 37, "magnetic_order": "antiferromagnetic"}, "notes_on_the_results": {"notes": ["In the calculated order, spins are parallel out to 11.58 Å, and opposed in all of the Mn–Mn pairs at 12.73 Å and in none at 12.84 Å. The real crystal's pattern can be another.", "It isn't an altermagnet, since a translation takes one spin's atoms to the other's, which makes the two spins' bands the same at every k-point. None of the orders that were searched is one."]}}